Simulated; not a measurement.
{"formula": "Y5MgIn4", "space_group": "P4/mmm", "property": "plasma frequency and Fermi velocity", "method": {"name": "r²SCAN", "program": "The DFT code and BoltzTraP2 26.3.1", "known_error": "In our tests on 28 metals, its plasma frequencies missed the measured ones by 13% in the median and were mostly too high, most of all in the magnets Fe and FeSn, at 1.7 and 2.6 times the measured."}, "notes": ["BoltzTraP2 interpolated the bands from 513 irreducible k-points. The sums over the Fermi surface are at 300 K, without spin–orbit coupling. The plasma frequency is Drude's, unscreened. All electrons are taken to have one mean free path λ, which isn't calculated. Correlations that make electrons heavier are left out."], "structure": {"cell": {"a": 3.769, "c": 18.713}, "sites": [["Y", "1a", 0, 0, 0], ["Y", "2g", 0, 0, 0.1996], ["Y", "2g", 0, 0, 0.3999], ["Mg", "1d", 0.5, 0.5, 0.5], ["In", "2h", 0.5, 0.5, 0.0999], ["In", "2h", 0.5, 0.5, 0.3025]], "relaxed_in": "r²SCAN", "starting_structure": "a calculated one from the Alexandria database"}, "values": {"plasma_frequency_eV": 2.96, "rms_fermi_velocity_1e5_m_per_s": 4.19, "resistivity_times_mean_free_path_1e-16_ohm_m2": 25.9, "lowest_plasma_frequency_eV": 2.09, "highest_plasma_frequency_eV": 3.3, "resistivity_times_mean_free_path_along_best_axis_1e-16_ohm_m2": 21.3, "resistivity_times_mean_free_path_along_worst_axis_1e-16_ohm_m2": 45.6}, "ground_state": {"method": "r²SCAN", "program": "dft", "energy_above_hull_meV_per_atom": 55, "magnetic_order": "none"}, "notes_on_the_results": {"notes": ["The plasma frequency is 3.30 eV in the ab plane and 2.09 along c, with a root mean square of 2.96. On their own k-mesh, these sums have 0.51 states per eV and atom at the Fermi level.", "The resistivity times λ is 21.3 × 10⁻¹⁶ Ω m² in the ab plane and 45.6 along c, with a harmonic mean of 25.9."]}, "run_times": {"this_property": ["r²SCAN single point with band energies (10 atoms, 256 k-points, bands at 44 k-points): 25 s on 4 vCPUs (Intel Xeon).", "r²SCAN single point with band energies, 6 runs (10 atoms, 256 k-points): from 9 s (bands at 100 k-points) to 20 s (bands at 320 k-points) on 16 vCPUs, summing to 86 s.", "BoltzTraP2, band interpolation and Boltzmann transport, 4 runs (10 atoms, 11 bands): from 4 s (44 irreducible k-points) to 7 s (513 irreducible k-points) on 4 vCPUs (AMD EPYC), summing to 24 s.", "Together these used 26 vCPU-minutes."]}}